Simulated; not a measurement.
{"formula": "RbPdScCl6", "space_group": "P312", "property": "magnetic ground state among collinear orders", "method": {"name": "r²SCAN+rVV10", "program": "dft", "known_error": "On insulators without a U in our tests, it told rightly whether a magnet has a net moment or is an antiferromagnet in 124 of 135, missed measured ordered moments by 0.4 μB on average, and gave an order to 9 of 22 that really have none. Its competing phases and elements may have used any of our builds. Put on one zero, their energies agreed within 0.13 meV per atom in nine of ten, but about one magnetic run in fifty ended in another state."}, "notes": ["The moments are spins alone, and a site's is that within a sphere whose radius is about 0.4 of its atom's shortest bond.", "Without a U, the gap in r²SCAN+rVV10 of a compound with moments on an open d shell can be several times too narrow."], "caution": "Some of these results are doubtful; see the notes after them.", "values": {"magnetic_order": "ferromagnetic", "kind_of_order_is_decided_in_this_method": false, "net_moment_μB_per_formula_unit": 2.0, "magnetisation_T": 0.089, "site_moments_μB": {"Pd": 1.25, "Cl": 0.1}, "list_of_orders": [{"order": "spins opposed in none of the Pd–Pd pairs at 6.44 Å and all at 7.32 Å", "energy_meV_per_magnetic_atom": -0.2}, {"order": "parallel spins", "energy_meV_per_magnetic_atom": 0}, {"order": "spins opposed in 2/3 of the Pd–Pd pairs at 6.44 Å and none at 7.32 Å", "energy_meV_per_magnetic_atom": 0.2}, {"order": "spins opposed in 2/3 of the Pd–Pd pairs at 6.44 Å and all at 7.32 Å", "energy_meV_per_magnetic_atom": 0.2}]}, "structure": {"cell": {"a": 6.442, "c": 7.317}, "sites": [["Rb", "1a", 0, 0, 0], ["Pd", "1d", "1/3", "2/3", 0.5], ["Sc", "1f", "2/3", "1/3", 0.5], ["Cl", "6l", 0.3659, 0.0037, 0.6963]], "relaxed_in": "r²SCAN+rVV10", "starting_structure": "a calculated one from the Alexandria database"}, "ground_state": {"method": "r²SCAN+rVV10", "program": "dft", "energy_above_hull_meV_per_atom": 62}, "notes_on_the_results": {"notes": ["By their coarse meshes of k-points, the list's energies can be several meV off.", "The lowest orders that were compared lie within 1 meV per magnetic atom of each other, so in this method the crystal would order only below about 10 K, if at all, unless other pairs of spins couple more strongly.", "The magnetic order is undecided, since the lowest states are too close to rank with confidence. One of them has opposed spins and no net moment, and the values are for another.", "No state is clearly lower than this one, of those found from five collinear starts. The list's distances and energies, per Pd, are from rougher runs with fewer k-points, on the structure relaxed from parallel spins. With the full k-points, and relaxed only where that promised a gain, the best other state lies 0.2 meV per Pd lower. That is so slight that parallel spins are shown by convention. In the rougher runs, an opposed order at +0.2 meV per Pd has a gap in r²SCAN+rVV10 that is 0.09 eV wider than parallel spins'. The list leaves out the state without moments, which lies at +794."]}}